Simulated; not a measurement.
{"formula": "Ag4Bi2O5", "space_group": "Pnna", "property": "surface energy and band edges", "of": {"face": "(1 0 1)", "termination": "BiO, with O at 1.05 Å beneath it as cut"}, "method": {"name": "r²SCAN on a slab, with HSE06 for the band edges that are marked so", "program": "dft", "known_error": "In our tests on ten faces, ionisation energies were on average 0.4 eV off in HSE06 and 0.8 in r²SCAN, and up to 1.1 and 1.7 too low (MgO), and seven faces' affinities 0.3 and 0.4 eV off on average, and up to 0.9 and 1.2; the surface energy is untested."}, "notes": ["The band edges are the crystal's own, and leave out the face's states in the gap.", "The slab is bare and stoichiometric. A learned potential (PET-OMat) chose its cut and starting positions, from which r²SCAN relaxed it, with its middle held. A reconstruction may have been missed.", "The remaining notes are on the crystal's structure and ground state.", "r²SCAN puts Cu's and Ag's filled d levels too high, so such a compound's gap is typically 0.8 to 1.5 eV too narrow, and can close."], "caution": "Some of these results are doubtful; see the notes after them.", "values": {"surface_energy_J_per_m2": 0.33, "ionisation_energy_eV": 5.04, "electron_affinity_eV": 3.01, "ionisation_energy_hse06_eV": 5.59, "electron_affinity_hse06_eV": 2.75, "gap_at_face_eV": 1.88, "filled_surface_states_above_valence_top_eV": 0.15, "tensile_surface_stress_averaged_over_directions_N_per_m": 0.1, "outer_atoms_move_out_from_slab_middle_A": {"O": -0.14, "Bi": -0.16}}, "structure": {"cell": {"a": 14.286, "b": 5.836, "c": 8.73}, "sites": [["Ag", "4c", 0.25, 0, 0.0632], ["Ag", "4d", 0.748, 0.25, 0.25], ["Ag", "8e", 0.0795, 0.511, 0.6427], ["Bi", "8e", 0.1114, 0.5039, 0.0845], ["O", "4c", 0.25, 0, 0.563], ["O", "8e", 0.0444, 0.0536, 0.6271], ["O", "8e", 0.115, 0.6359, 0.4185]], "relaxed_in": "r²SCAN", "starting_structure": "a measured one from the Crystallography Open Database", "slab": {"atoms": 132, "thickness_A": 22.3, "surface_cell": {"a": 5.84, "b": 16.74, "gamma": 90.0}}}, "ground_state": {"method": "r²SCAN", "program": "dft", "energy_above_hull_meV_per_atom": 6, "magnetic_order": "none"}, "notes_on_the_results": {"notes": ["Those differ slightly, which adds to the error of any difference between the runs, and can by itself fail a check.", "The cut breaks 4.1 Bi–O (2.28 Å) bonds per nm², besides 8.2 Bi–O (3.02 Å) and 4.1 Ag–O (2.96 Å) contacts, for the two new faces together.", "The values leave out spin–orbit coupling, which takes the crystal's gap from 2.03 to 1.94 eV, and can move both band edges."]}, "run_times": {"this_property": ["The learned potential PET-OMat, first guess at the structure, which DFT may not use (44 atoms): 13 s on 4 vCPUs (AMD EPYC).", "The learned potential PET-OMat, screening and relaxations of candidate slabs, 4 runs: from 2.2 min (at most 128 atoms, 1 face) to 13 min (at most 200 atoms, 8 faces) on 16 vCPUs, summing to 26 min.", "r²SCAN relaxation in a fixed cell, 6 runs (cell with vacuum): from 22 s (44 atoms, 6 k-points, 6 steps) to 2.0 min (132 atoms, 6 k-points, 4 steps) on 16 vCPUs, summing to 6.7 min.", "r²SCAN single point, 9 runs: from 24 s (88 atoms, 3 k-points, cell with vacuum) to 2.1 min (132 atoms, 8 k-points, cell with vacuum) on 16 vCPUs (AMD EPYC), summing to 9.6 min.", "r²SCAN single point, 3 runs (44 atoms): from 39 s (6 k-points, cell with vacuum) to 72 s (24 k-points) on 4 vCPUs (AMD EPYC), summing to 2.9 min.", "r²SCAN single point with band energies, 3 runs (cell with vacuum): from 2.7 min (88 atoms, 12 k-points, bands at 29 k-points) to 5.2 min (132 atoms, 8 k-points, bands at 18 k-points) on 16 vCPUs (AMD EPYC), summing to 13 min.", "r²SCAN single point with band energies (44 atoms, 18 k-points, bands at 1 k-point): 37 s on 4 vCPUs (AMD EPYC).", "HSE06 single point with band energies (44 atoms, 18 k-points, bands at 3 k-points): 89 s on 32 vCPUs (AMD EPYC).", "HSE06 single point (88 atoms, 3 k-points, cell with vacuum): 3.6 min on 16 vCPUs (AMD EPYC).", "HSE06 single point (88 atoms, 3 k-points, cell with vacuum): 17 min on 32 vCPUs (AMD EPYC).", "HSE06 single point (44 atoms, 6 k-points, cell with vacuum): 13 min on 16 vCPUs (AMD EPYC).", "Together these used 29 vCPU-hours.", "These runs were for 3 cuts of its faces together."]}}